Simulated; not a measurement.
{"formula": "MnCN2", "space_group": "R-3m", "property": "shifts of the vibrations at Γ with pressure", "method": {"name": "harmonic modes at Γ, from force constants by displacements in r²SCAN, in cells with 2% less and more volume, with the shape and atoms relaxed, in the same magnetic order", "program": "The DFT code, with our own scripts for the modes and their slopes", "known_error": "We haven't tested a magnet's slopes against measurement, but in 14 insulators without moments, half of 62 measured slopes, all under 10 cm⁻¹ per GPa, were met within 0.4."}, "notes": ["A Grüneisen parameter is −d ln ν/d ln V, and a slope is that times the frequency over the bulk modulus, both at zero pressure and 0 K.", "Polar modes are taken at their transverse frequencies.", "In our tests, two codes' Grüneisen parameters differed by up to 0.15 for lines above 170 cm⁻¹, and mostly by up to 0.4 for those from 90 to 150, and none under 90 was compared.", "The remaining notes are on the crystal's structure and ground state.", "A real form can lie above another if it is made at high pressure or temperature. DFT can also misrank two forms, as r²SCAN puts rutile above anatase, and hcp Co above bcc.", "r²SCAN can choose the wrong magnetic order, or give one to a crystal that really has none."], "caution": "The crystal's structure or ground state is in some doubt; see the notes after the results.", "structure": {"cell": {"a": 3.325, "c": 14.279}, "sites": [["Mn", "3a", 0, 0, 0], ["C", "3b", 0, 0, 0.5], ["N", "6c", 0, 0, 0.4139]], "relaxed_in": "r²SCAN", "starting_structure": "a measured one from the Crystallography Open Database"}, "values": {"highest_mode_slope_cm-1_per_GPa": 6.6, "highest_mode_gruneisen_parameter": 0.3, "least_gruneisen_parameter_of_modes_from_50_cm-1": -0.38, "modes": [{"frequency_cm-1": 209, "symmetry": "Eu", "allowed_in": "infrared", "gruneisen_parameter": 2.78, "slope_cm-1_per_GPa": 6.2, "kinetic_energy_and_motion": "Mn 42%, N 36%, C 22%; shifts CN₂ groups"}, {"frequency_cm-1": 215, "symmetry": "Eg", "allowed_in": "Raman", "gruneisen_parameter": 1.51, "slope_cm-1_per_GPa": 3.5, "kinetic_energy_and_motion": "N 100%; turns CN₂ groups"}, {"frequency_cm-1": 278, "symmetry": "A2u", "allowed_in": "infrared", "gruneisen_parameter": 2.07, "slope_cm-1_per_GPa": 6.2, "kinetic_energy_and_motion": "N 44%, Mn 42%; shifts CN₂ groups"}, {"frequency_cm-1": 626, "symmetry": "Eu", "allowed_in": "infrared", "gruneisen_parameter": -0.38, "slope_cm-1_per_GPa": -2.6, "kinetic_energy_and_motion": "C 65%, N 35%; bends CN₂ groups"}, {"frequency_cm-1": 1296, "symmetry": "A1g", "allowed_in": "Raman", "gruneisen_parameter": 0.16, "slope_cm-1_per_GPa": 2.2, "kinetic_energy_and_motion": "N 100%; stretches C–N symmetrically"}, {"frequency_cm-1": 2057, "symmetry": "A2u", "allowed_in": "infrared", "gruneisen_parameter": 0.3, "slope_cm-1_per_GPa": 6.6, "kinetic_energy_and_motion": "C 73%, N 27%; stretches C–N antisymmetrically"}], "bulk_modulus_GPa": 93, "percent_change_of_axes_for_1_percent_of_volume": {"a": 0.47, "c": 0.07}}, "ground_state": {"method": "r²SCAN", "program": "dft", "energy_above_hull_meV_per_atom": 6, "magnetic_order": "antiferromagnetic"}, "notes_on_the_results": {"notes": ["A separate calculation of its harmonic spectrum, by frozen waves, found no imaginary mode at its own wavevectors.", "The remaining notes are on the crystal's structure and ground state.", "The crystal lies 6 meV per atom above another structure of this formula, one from our own calculations in space group P6_3/mmc.", "Without a U, the gap in r²SCAN of a compound with moments on an open d shell can be several times too narrow."]}, "run_times": {"this_property": ["r²SCAN relaxation in a fixed cell, 5 runs (8 atoms, 432 k-points, spin-polarised): from 5 s (1 step) to 10 s (2 steps) on 16 vCPUs (AMD EPYC), summing to 33 s.", "r²SCAN finite-difference Γ-point phonons with their ground state, 3 runs (8 atoms, 169 k-points, spin-polarised): 18 to 28 s each on 16 vCPUs (Intel Xeon), summing to 65 s.", "Together these used 26 vCPU-minutes."]}}